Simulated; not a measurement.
{"film": "amorphous In–Ga–Zn oxide (In:Ga:Zn = 4:1:1)", "defect": "one added H", "method": "Plane-wave PAW DFT in VASP 6.6.1, with the potentials In_d, Ga_d_GW, Zn, O and H, at 450 eV, in a periodic amorphous cell of about 72 metal atoms, made self-consistent at the one k-point (¼, ¼, ¼). Each run begins with a rough one in PBEsol, which in a charged cell gives a BRMIX warning, as it starts from neutral atoms. Every run is a single point at a structure that r²SCAN relaxed in our DFT code, in a cell that a learned potential had quenched. A defect's structure is a minimum from a search about one site. It needn't be the lowest there, nor its charge the stable one. The cell has one defect for about 100 O, and a uniform background cancels any charge. Its O are matched to the perfect film's by the least movement, which also names any vacant site, and a distance from the defect is from the nearest of that site and its H. r²SCAN and LAK are meta-GGAs, and HSE06 is a screened hybrid. A quadrupole coupling, as NMR sees it, is C_Q = eQV_zz/h, where V_zz is the largest principal value in size of the electric field gradient at the nucleus, with the atoms at rest and no spin. η is that tensor's asymmetry, from 0 to 1, and near 1 the sign of C_Q means little. Q is 2.85783 for ²H, −25.58 for ¹⁷O, 772 for ¹¹⁵In, 107 for ⁷¹Ga and 122 for ⁶⁷Zn, in mb (Pyykkö, Mol. Phys. 116, 1328, 2018), the last good to 8%. The cores are frozen, so their polarisation is left out. The atoms described are any H, any hydroxyl's O, the nearest metal to any H on metal and, where electrons are trapped, the nearby metal or pair of metals whose spheres gain most s electrons in r²SCAN. Beside an H, those must also match the metals that hold the electrons in our DFT code. If that leaves no O or no metal, the most changed one is added, which is that within 4 Å whose 1s level the defect moves most, up or down. In, Ga and Zn count as bonded to O within 2.65, 2.35 and 2.5 Å, and to H within 2.45, 2.2 and 2.25, and H to O within 1.3.", "film's_making": "The film is modelled by 7 cubic, periodic and stoichiometric cells of 174 atoms, with no surface and no hydrogen of their own. A learned potential cooled each from a melt, at 10 K/ps from 1,900 to 700 K, at no pressure. 1 more of this film's cells was dropped for beginning to crystallise. r²SCAN relaxed the cells to zero pressure, though a cube keeps a shear stress of about 1 GPa, and aged them: it put a vacancy (neutral, and +2) or a proton at each O, or a hydride beside each metal atom, relaxed, undid that and relaxed again, and kept any form that was over 0.04 eV lower with no O–O or metal–metal bond. A wider search can still find lower ones. A sputtered or ALD film isn't made so, and its structure may differ.", "known_errors": "Against PySCF's r²SCAN with all electrons in 11 small molecules, the gradients at In, Ga and Zn were on average 10 to 12% too small with the usual potentials, and 2 to 4% with semicore ones, which free the next s and p shells. With either they were about 4% too small at O, and 3% too large at H. In four cells of amorphous InGaZnO₄, semicore potentials raised In's by 10%, Ga's by 9% and Zn's by 4%. No value here is corrected for that. In five defects' cells with the usual potentials, a cutoff of 600 eV or four k-points moved an element's in r²SCAN by under 1% on average. No larger cell was tried, and no second code has repeated a film.", "lab_check": "Against seven measured couplings of Zn, Ga and O in crystalline oxides and hydroxides, r²SCAN's median miss was 20%, which misses our bar of 15%, LAK's 20% and HSE06's 18%. r²SCAN's were 20 to 26% too small at three Ga, 43% at the one Zn, and up to 17% too large at three O. With semicore potentials, which we tried afterwards, its median miss was 18%. We found none at In or H, or in a film.", "series": "Quadrupole couplings: added H atoms in amorphous In–Ga–Zn oxide (In:Ga:Zn = 4:1:1)", "cell": {"name": "cell 4, site 160", "atoms_with_no_defect": "In48 Ga12 Zn12 O102", "side_Å": 13.05, "film's_density_g/cm³": 6.37}, "charge": "−1", "hydrogen_is": "H on metal", "atoms_within_4_Å_of_the_defect_or_described_below,_by_their_numbers_in_this_cell,_xyz_in_Å": "H 174: 0.00 0.00 0.00; In 41: 0.92 -0.53 -1.39; In 23: -0.84 -0.67 1.75; O 113: 0.89 0.86 1.88; O 127: -0.57 1.06 -2.23; O 104: -2.53 -0.20 0.09; O 152: -0.27 -2.49 0.88; O 101: 2.78 0.48 -0.31; O 109: -0.79 -1.97 -2.01; In 28: -2.26 -0.41 -2.07; O 160: 2.12 -2.25 -0.79; O 78: 1.46 2.83 -0.47; Ga 59: 2.37 1.92 1.12; O 171: -1.70 1.14 2.64; Ga 57: 1.50 -2.92 0.83; In 46: -0.47 3.04 -1.50; In 16: -3.00 1.72 0.98; Zn 67: -1.44 -3.24 -0.66; O 91: -1.90 3.32 0.05; O 135: 2.71 -1.92 1.94; O 149: 0.16 -1.21 3.66; O 162: 1.48 -1.22 -3.35; In 14: 2.08 -0.23 3.30; In 44: 0.05 2.24 3.26", "about_this_form": ["This form came from a search for H on metal, which usually isn't the lowest at this charge: in r²SCAN a hydroxyl beside a metal–metal bond is often lower."], "nuclei": [{"nucleus": "²H of atom 174", "is": "an H on metal", "neighbours_(and_how_many_O_each_metal_has)": "In at 1.75 Å (5 O), In at 2.05 Å (6 O); nearest O at 2.25 and 2.54 Å", "C_Q_MHz": {"r²SCAN": 0.073, "LAK": 0.076, "HSE06": 0.075}, "η": {"r²SCAN": 0.15, "LAK": 0.14, "HSE06": 0.16}}, {"nucleus": "¹⁷O of atom 152", "is": "the most changed O within 4 Å", "neighbours_(and_how_many_O_each_metal_has)": "Ga at 1.82 Å (4 O), Zn at 2.07 Å (5 O), In at 2.10 Å (6 O)", "from_the_defect_Å": 2.65, "in_the_perfect_film": "Ga at 1.84 Å (4 O), In at 2.05 Å (6 O), In at 2.32 Å (6 O)", "moved_from_there_Å": 0.83, "in_the_perfect_film_in_r²SCAN": {"C_Q_MHz": 3.27, "η": 0.93}, "C_Q_MHz": {"r²SCAN": 6.17, "LAK": 5.89, "HSE06": 6.31}, "η": {"r²SCAN": 0.18, "LAK": 0.18, "HSE06": 0.21}}, {"nucleus": "¹¹⁵In of atom 41", "is": "the nearest metal to an H on metal", "neighbours": "O at 2.16, 2.18, 2.32, 2.33 and 2.38 Å; H at 1.75 Å; nearest metal In at 3.20 Å", "from_the_defect_Å": 1.75, "in_the_perfect_film": "O at 2.16, 2.18, 2.23, 2.28, 2.30 and 2.32 Å; nearest metal Ga at 3.08 Å", "moved_from_there_Å": 0.15, "in_the_perfect_film_in_r²SCAN": {"C_Q_MHz": -171, "η": 0.36}, "C_Q_MHz": {"r²SCAN": -377, "LAK": -376, "HSE06": -397}, "η": {"r²SCAN": 0.57, "LAK": 0.56, "HSE06": 0.57}}], "other_atoms_within_4_Å": {"columns": "the atom (and its neighbours), its distance from the defect in Å, C_Q in MHz in the perfect film in r²SCAN, the same here in r²SCAN, LAK and HSE06, and η here in r²SCAN", "rows": ["In 23 (6 O and 1 H, was 6 O) 2.05 -227 -195 -193 -206 0.41", "O 113 (In3Ga) 2.25 -1.68 1.91 1.92 1.96 0.79", "O 127 (In4) 2.54 -2.51 -1.37 -1.26 -1.50 0.75", "O 104 (In4) 2.54 2.77 3.34 3.22 3.46 0.35", "O 101 (In3Ga) 2.84 2.35 -2.46 -2.26 -2.64 0.87", "O 109 (In2Zn2) 2.93 2.04 2.45 2.35 2.51 0.44", "In 28 (5 O) 3.09 245 225 221 237 0.63", "O 160 (In3Ga) 3.19 -3.24 -3.40 -3.18 -3.56 0.92", "O 78 (In2GaZn) 3.22 2.88 3.49 3.30 3.68 0.16", "Ga 59 (6 O) 3.25 11.0 -11.4 -11.5 -11.8 0.90", "O 171 (In4) 3.34 1.34 1.45 1.43 1.47 0.67", "Ga 57 (4 O) 3.38 -18.9 14.9 14.9 15.6 0.44", "In 46 (6 O) 3.42 -99 -108 -107 -114 0.88", "In 16 (6 O) 3.60 -143 -141 -139 -150 0.13", "Zn 67 (5 O, was 4 O) 3.60 -26.9 24.6 25.2 -24.7 0.97", "O 91 (In3Zn) 3.83 4.49 5.05 4.65 5.40 0.39", "O 135 (In3Ga) 3.85 2.29 2.54 2.40 2.67 0.72", "O 149 (In3Zn) 3.86 2.54 2.87 2.73 2.98 0.25", "O 162 (In2GaZn) 3.87 -2.29 2.28 2.10 2.47 0.67", "In 14 (6 O) 3.90 -192 189 189 201 0.99", "In 44 (5 O) 3.96 -202 -224 -223 -237 0.48"]}, "run_times": ["r²SCAN ground state, with core levels and field gradients, in VASP, 2 runs (174 to 175 atoms): 623 to 749 s each on 16 vCPUs (AMD EPYC).", "LAK ground state, with core levels and field gradients, in VASP (175 atoms): 1,061 s on 16 vCPUs (AMD EPYC).", "HSE06 ground state, with core levels and field gradients, in VASP (175 atoms): 3,918 s on 16 vCPUs (Intel Xeon)."]}